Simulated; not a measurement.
{"formula": "Y6SnTe3Se2", "space_group": "C2/m", "property": "plasma frequency and Fermi velocity", "method": {"name": "r²SCAN+rVV10", "program": "The DFT code and BoltzTraP2 26.3.1", "known_error": "In our tests on 28 metals, its plasma frequencies missed the measured ones by 13% in the median and were mostly too high, most of all in the magnets Fe and FeSn, at 1.7 and 2.6 times the measured."}, "notes": ["BoltzTraP2 interpolated the bands from 1412 irreducible k-points. The sums over the Fermi surface are at 300 K, without spin–orbit coupling. The plasma frequency is Drude's, unscreened. All electrons are taken to have one mean free path λ, which isn't calculated. Correlations that make electrons heavier are left out."], "values": {"plasma_frequency_eV": 3.63, "rms_fermi_velocity_1e5_m_per_s": 5.79, "resistivity_times_mean_free_path_1e-16_ohm_m2": 22.4, "lowest_plasma_frequency_eV": 3.02, "highest_plasma_frequency_eV": 3.9, "resistivity_times_mean_free_path_along_best_axis_1e-16_ohm_m2": 19.4, "resistivity_times_mean_free_path_along_worst_axis_1e-16_ohm_m2": 31.3}, "structure": {"cell": {"a": 7.337, "b": 12.687, "c": 7.479, "beta": 109.03}, "sites": [["Y", "4i", 0.2659, 0, 0.7763], ["Y", "8j", 0.2455, 0.1699, 0.226], ["Sn", "2a", 0, 0, 0], ["Te", "2d", 0, 0.5, 0.5], ["Te", "4h", 0, 0.1644, 0.5], ["Se", "4g", 0, 0.3329, 0]], "relaxed_in": "r²SCAN+rVV10", "starting_structure": "a calculated one from the Alexandria database"}, "ground_state": {"method": "r²SCAN+rVV10", "program": "dft", "energy_above_hull_meV_per_atom": 24, "magnetic_order": "none"}, "notes_on_the_results": {"notes": ["The plasma frequency is 3.90 eV along b, 3.89 at 6° from a and 3.02 at 6° from the normal to the ab plane, with a root mean square of 3.63. On their own k-mesh, these sums have 0.41 states per eV and atom at the Fermi level.", "The resistivity times λ is 19.4 × 10⁻¹⁶ Ω m² along b, 19.8 at 4° from a and 31.3 at 4° from the normal to the ab plane, with a harmonic mean of 22.4."]}, "run_times": {"this_property": ["r²SCAN+rVV10 single point with band energies, 7 runs (12 atoms, 135 k-points): from 17 s (bands at 77 k-points) to 58 s (bands at 1,412 k-points) on 16 vCPUs (AMD EPYC), summing to 3.8 min.", "BoltzTraP2, band interpolation and Boltzmann transport, 4 runs (12 atoms, 5 bands): from 4 s (77 irreducible k-points) to 13 s (1,412 irreducible k-points) on 4 vCPUs (AMD EPYC), summing to 26 s.", "Together these used 62 vCPU-minutes."]}}